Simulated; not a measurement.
{"formula": "Ba2Ag2CuMgF14", "space_group": "C2/c", "property": "band gap and magnetic moments under pressure", "method": {"name": "r²SCAN, from cells of slightly less and more volume with the shape and atoms relaxed, at 0 K", "program": "dft", "known_error": "In our tests of r²SCAN on nine mostly stiff crystals without moments, the gap's dE/d ln V was on average 1.0 eV from the measured one and its dE/dP 7 meV per GPa, though a soft crystal's error per GPa can be many times that, and those tests say nothing of a magnet's slopes."}, "notes": ["The remaining notes are on the crystal's structure and ground state.", "r²SCAN can choose the wrong magnetic order, or give one to a crystal that really has none."], "caution": "Some of these results are doubtful; see the notes after them.", "structure": {"cell": {"a": 13.804, "b": 5.258, "c": 14.912, "beta": 90.15}, "sites": [["Ag", "8f", 0.113, 0.4816, 0.1274], ["Ba", "8f", 0.1884, 0.4312, 0.379], ["Cu", "4a", 0, 0, 0], ["Mg", "4e", 0, 0.948, 0.25], ["F", "8f", 0.0183, 0.3673, 0.8312], ["F", "8f", 0.0395, 0.0889, 0.3823], ["F", "8f", 0.0731, 0.3044, 0.0036], ["F", "8f", 0.1122, 0.175, 0.224], ["F", "8f", 0.1194, 0.1847, 0.5421], ["F", "8f", 0.1769, 0.3006, 0.7279], ["F", "8f", 0.2482, 0.0834, 0.9178]], "relaxed_in": "r²SCAN", "starting_structure": "a calculated one from the Materials Project"}, "values": {"gap_slope_with_pressure_meV_per_GPa": -8.2, "gap_slope_with_log_volume_eV": 0.51, "least_direct_gap_slope_with_log_volume_eV": 0.51, "log_moment_slope_with_log_volume": 0.04, "hydrostatic_bulk_modulus_GPa": 62.3}, "ground_state": {"method": "r²SCAN", "program": "dft", "energy_above_hull_meV_per_atom": 68, "band_gap_eV": 0.2, "magnetic_order": "antiferromagnetic"}, "notes_on_the_results": {"notes": ["With 1% less and more volume (steps of 0.01 in ln V), and the shape and atoms relaxed, in the same magnetic order, the pressure changes by +0.65 and −0.60 GPa, which is a bulk modulus of 62.3 GPa. Each 1% of volume changes a by 0.46%, b by 0.19% and c by 0.35%, and the angles too.", "The r²SCAN gap changes by −5 meV when squeezed and by +5 meV when stretched, so dE/d ln V is 0.51 eV and dE/dP is −8.2 meV per GPa.", "The gap stays direct, so the least direct gap has nearly the same slope.", "The integral of the spin density's size, which is 0.25 μB per atom, changes by −0.05% when squeezed and by +0.04% when stretched, so d ln m/d ln V is 0.04.", "A slope of under 1 eV in the volume is within the method's error, so even its sign is unsure.", "The remaining notes are on the crystal's structure and ground state.", "The crystal's relaxation began in space group P-1 with 40 atoms in the primitive cell, and ended within 0.03 Å of the higher symmetry of space group C2/c.", "Without a U, the gap in r²SCAN of a compound with moments on an open d shell can be several times too narrow."]}, "run_times": {"this_property": ["r²SCAN relaxation in a fixed cell, 11 runs (80 atoms, 40 k-points, spin-polarised): from 67 s (1 step) to 9.1 min (5 steps) on 16 vCPUs, summing to 52 min.", "r²SCAN single point with band energies, 3 runs (80 atoms, 40 k-points, bands at 109 k-points, spin-polarised): 9.0 to 12 min each on 16 vCPUs (Intel Xeon), summing to 32 min.", "Together these used 22 vCPU-hours."]}}